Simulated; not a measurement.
{"formula": "NiTa2Te2O10", "space_group": "P-1", "property": "lattice thermal conductivity", "of": {"temperature_K": 600}, "method": {"name": "the phonons' Boltzmann equation with three-phonon, four-phonon and isotope scattering but none by spins, and wave-like tunnelling between branches, on forces from r²SCAN+U", "program": "The DFT code, phono3py 4.13 and FourPhonon 1.3, with our own scripts for the force constants", "known_error": "In our test of r²SCAN near 300 K on 7 crystals with such strongly damped phonons, it was typically a factor of 1.4 from the measured value, and mostly too low. None of those was a metal or a magnet, or held hydrogen."}, "notes": ["The crystal is taken as perfectly ordered, and any mixing of its elements on one kind of site, as in a solid solution, would usually lower the conductivity, and greatly if their masses differ widely.", "The conductivity is a mean over directions, for the perfect lattice as it is at 0 K, whether or not that survives to this temperature.", "The force constants were fitted to the forces in 70 randomly displaced supercells, with Born charges found by perturbation theory with PBEsol+U, on the crystal as relaxed in that, with a U of 6.2 eV on Ni.", "The forces are those of the antiferromagnetic state that was calculated, at 0 K. Heat that the spins carry is left out, and so is their scattering of phonons. That scattering would lower the lattice's part, above all where the spins are disordered. In our test at 300 K, MnF₂, MnO and MnTe, and NiO and Fe₂O₃ with a U, came out at 0.7 to 1.4 times their measured conductivities, but Cr₂O₃ at 3.4 times.", "The strongest bonds set the cubic forces' share, which says little of a loosely held atom.", "The carriers' medians are weighted by the heat that each mode carries, and that of the free path needn't be the product of the other two. These medians follow whichever modes still carry the heat, so more scattering can raise them.", "Branches are counted from the lowest at each wavevector.", "The phonons' mesh has 539 wavevectors, and a listed mode's share of the heat is that of all its equivalent wavevectors together. The modes nearest Γ also stand for the longer waves that the mesh misses, so their shares, and those of the lowest frequencies, depend on the mesh.", "Tunnelling between branches is in the conductivity, and is left out of the shares of the heat and of the medians.", "The heat capacity and the diffusivity too are the vibrations' alone.", "Wavevectors q are in the reciprocal axes of the conventional cell.", "The values leave out spin–orbit coupling.", "The remaining notes are on the crystal's structure and ground state.", "In our tests on oxides of divalent Mn or Ni, the gap in r²SCAN with a U was mostly too narrow, by up to 1.8 eV.", "r²SCAN+U can choose the wrong magnetic order, or give one to a crystal that really has none."], "caution": "Some of these results are doubtful; see the notes after them.", "structure": {"cell": {"a": 4.971, "b": 6.533, "c": 6.574, "alpha": 83.94, "beta": 71.57, "gamma": 68.77}, "sites": [["Ni", "1a", 0, 0, 0], ["Ta", "2i", 0.3518, 0.3853, 0.871], ["Te", "2i", 0.2727, 0.2024, 0.4042], ["O", "2i", 0.0161, 0.3009, 0.0343], ["O", "2i", 0.2766, 0.4017, 0.5978], ["O", "2i", 0.3068, 0.9679, 0.6686], ["O", "2i", 0.3261, 0.8723, 0.1617], ["O", "2i", 0.3993, 0.4135, 0.1776]], "relaxed_in": "r²SCAN+U (U = 2.4 eV on Ni)", "starting_structure": "a calculated one from the Open Quantum Materials Database"}, "values": {"conductivity_W_per_m_K": 2.5, "conductivity_by_axis_W_per_m_K": {"a": 2.4, "b": 2.4, "c": 2.8}, "principal_conductivities_W_per_m_K": [2.2, 2.4, 2.8], "isotopically_pure_conductivity_W_per_m_K": 2.5, "conductivity_in_100_nm_grains_W_per_m_K": 2.1, "conductivity_by_axis_within_one_100_nm_grain_W_per_m_K": {"a": 1.9, "b": 2.1, "c": 2.5}, "frequency_below_which_heat_is_carried_in_100_nm_grains_cm-1": {"50%": 63, "90%": 377}, "percent_of_heat_by_the_lowest_three_branches_in_100_nm_grains": 66, "lattice_thermal_diffusivity_mm2_per_s": 0.81, "isochoric_heat_capacity_MJ_per_m3_K": 3.04, "heat_carriers": {"median_free_path_nm": 11, "median_speed_km_per_s": 2.6, "median_lifetime_ps": 4.4, "percent_of_heat_capacity_that_carries_half_the_heat": 0.9}, "frequency_below_which_heat_is_carried_cm-1": {"50%": 55, "90%": 336}, "percent_of_heat_by_frequency_cm-1": {"0 to 100": 74, "100 to 200": 9, "200 to 300": 5, "300 to 400": 4, "400 to 500": 2, "500 to 600": 2, "over 600": 4}, "percent_of_heat_by_branch": {"1": 20, "2": 31, "3": 22, "4": 2, "5": 2, "6": 1, "7 to 45": 23}, "modes_that_carry_the_most_heat": [{"branch": 2, "at": "q = (1/11, 0, 0)", "equivalent_wavevectors": 2, "frequency_cm-1": 20, "speed_km_per_s": 3.0, "lifetime_ps": 51, "percent_of_heat": 3.0}, {"branch": 3, "at": "q = (1/11, 0, 0)", "equivalent_wavevectors": 2, "frequency_cm-1": 33, "speed_km_per_s": 4.7, "lifetime_ps": 16, "percent_of_heat": 2.4}, {"branch": 2, "at": "q = (1/11, 1/7, 0)", "equivalent_wavevectors": 2, "frequency_cm-1": 25, "speed_km_per_s": 2.9, "lifetime_ps": 34, "percent_of_heat": 2.2}, {"branch": 3, "at": "q = (0, 0, 1/7)", "equivalent_wavevectors": 2, "frequency_cm-1": 39, "speed_km_per_s": 4.9, "lifetime_ps": 10, "percent_of_heat": 2.1}, {"branch": 3, "at": "q = (0, 1/7, 0)", "equivalent_wavevectors": 2, "frequency_cm-1": 36, "speed_km_per_s": 4.4, "lifetime_ps": 11, "percent_of_heat": 1.7}, {"branch": 3, "at": "q = (1/11, 0, 1/7)", "equivalent_wavevectors": 2, "frequency_cm-1": 43, "speed_km_per_s": 4.7, "lifetime_ps": 9.5, "percent_of_heat": 1.6}, {"branch": 2, "at": "q = (0, 1/7, 0)", "equivalent_wavevectors": 2, "frequency_cm-1": 24, "speed_km_per_s": 3.0, "lifetime_ps": 20, "percent_of_heat": 1.4}, {"branch": 1, "at": "q = (1/11, 0, 1/7)", "equivalent_wavevectors": 2, "frequency_cm-1": 24, "speed_km_per_s": 2.8, "lifetime_ps": 23, "percent_of_heat": 1.4}], "heat_capacity_weighted_anharmonic_linewidth_percent_of_frequency": 4.7, "cubic_forces_at_classical_thermal_displacements_percent_of_harmonic": 20, "four_phonon_percent_of_heat_carrying_phonons_scattering": 11, "tunnelling_percent_of_conductivity": 23}, "ground_state": {"method": "r²SCAN+U", "program": "dft", "energy_above_hull_meV_per_atom": 24, "magnetic_order": "antiferromagnetic"}, "notes_on_the_results": {"notes": ["The direction of the lowest principal value lies 24° from the normal to b and c.", "The conductivity would be 10% higher without four-phonon scattering, and unchanged in the relaxation-time approximation.", "Our own correction for the longest sound waves, which phono3py's mesh samples poorly, gives 10% of the conductivity.", "The grains' walls are taken to scatter every phonon. The conductivity in grains includes 0.56 W/(m K) of tunnelling, which was calculated again with the walls' scattering added to the modes' widths. The values by axis within one grain include tunnelling.", "Tunnelling isn't calculated again for the mean values without four-phonon scattering and with one isotope of each element, but is held at 0.56 W/(m K).", "By the fitted force constants, the lowest optical mode at Γ is 88 cm⁻¹, moving the atoms mostly along c, with 54% of its kinetic energy on Ta and 42% on Te; and the lowest mode of the waves that double the cell, at q = (0, 0, 1/2), is 44 cm⁻¹, moving the atoms mostly along a, with 56% of its kinetic energy on Ta, 19% on O and 17% on Te. A mode can be low because its atoms are heavy, so these shares needn't show which atom is held most loosely.", "At 600 K its phonons are strongly damped. Heat then also shifts their frequencies, which is left out, and can change the value by a third or more.", "A separate calculation of its harmonic spectrum, by frozen waves, found no imaginary mode at its own wavevectors."]}, "run_times": {"this_property": ["Drawing of randomly displaced supercells: 5 s on 4 vCPUs (Intel Xeon).", "r²SCAN+U single point, 74 runs (spin-polarised): from 32 s (90 atoms, 4 k-points) to 7.6 min (150 atoms, 6 k-points) on 16 vCPUs, summing to 1.9 h.", "PBEsol+U single point, 2 runs (30 atoms, spin-polarised): 12 s (24 k-points) and 42 s (108 k-points) on 16 vCPUs (Intel Xeon).", "PBEsol+U relaxation (30 atoms, 24 k-points, spin-polarised, 9 steps): 23 s on 16 vCPUs (Intel Xeon).", "PBEsol+U single point with band energies, 2 runs (30 atoms, 108 k-points, spin-polarised): 44 s (bands at 52 k-points) and 75 s (bands at 102 k-points) on 16 vCPUs (Intel Xeon).", "PBEsol+U DFPT permittivity and Born charges with their ground state (30 atoms, 36 k-points, further k-points of its own for the field's response, spin-polarised): 4.2 min on 16 vCPUs (Intel Xeon).", "phono3py and FourPhonon, phonon Boltzmann transport with three-phonon scattering and randomly sampled four-phonon processes, after a fit of force constants to given forces (15 atoms, 539 three-phonon q-points): 8.6 min on 16 vCPUs (AMD EPYC).", "Together these used 35 vCPU-hours."]}}